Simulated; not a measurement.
{"formula": "BaEuSiS4", "space_group": "P2_1/m", "property": "phonon spectrum", "method": {"name": "harmonic phonons by finite displacements in r²SCAN+rVV10", "program": "Our DFT code for the forces and phonopy 4.13 for the interpolation, with our own scripts for the force constants and sums", "known_error": "In our tests of r²SCAN, 11 of 136 crystals with a measured structure had an imaginary mode, and in 7 crystals whose lowest mode was at 20i to 73i cm⁻¹, VASP's lay within 9 cm⁻¹ of it."}, "notes": ["The force constants are from frozen waves at 8 distinct wavevectors, on a superlattice that is at least 12 Å across.", "The LO–TO splitting is from Born charges and ε∞ found by perturbation theory in our DFT code with PBEsol+U, on the crystal as relaxed in PBEsol+U, with a U of 8.8 eV on Eu, so the longitudinal modes and the highest frequency are less sure than the rest.", "The optical frequencies at Γ are without the shift of the longitudinal modes.", "The zone's boundary is listed only where a wave doubles the cell.", "The dispersion's lines are in the reciprocal axes of the conventional cell, and run from Γ up to the wave that doubles the primitive cell. A point with * is interpolated, which is least sure for the lowest branches, and can make a real mode imaginary. At ζ = 0 the longitudinal modes have their shift for that direction.", "A negative frequency is an imaginary one.", "Wavevectors q are in the reciprocal axes of the conventional cell.", "The remaining notes are on the crystal's structure and ground state.", "r²SCAN can make the volume of a compound of divalent Eu 5% too small.", "r²SCAN puts europium's filled 4f states too high, so the real gap may be much wider than r²SCAN's.", "r²SCAN+rVV10 can choose the wrong magnetic order, or give one to a crystal that really has none."], "caution": "Some of these results are doubtful; see the notes after them.", "structure": {"cell": {"a": 6.496, "b": 6.644, "c": 8.543, "beta": 108.7}, "sites": [["Ba", "2e", 0.2152, 0.25, 0.424], ["Eu", "2e", 0.2819, 0.25, 0.9534], ["Si", "2e", 0.7097, 0.25, 0.8034], ["S", "2e", 0.8861, 0.25, 0.0584], ["S", "2e", 0.9075, 0.25, 0.6472], ["S", "4f", 0.502, 0.4988, 0.2503]], "relaxed_in": "r²SCAN+rVV10", "starting_structure": "a guess, made by putting other elements into another crystal's structure, and relaxing or resizing it with learned potentials"}, "values": {"has_imaginary_modes": true, "most_imaginary_frequency_cm-1": -24, "most_imaginary_at": "q = (1/2, 0, 0)", "highest_frequency_cm-1": 571, "optical_frequencies_at_gamma_cm-1": [-20, 45, 58, 67, 72, 79, 79, 82, 94, 112, 113, 122, 122, 135, 146, 147, 151, 160, 161, 161, 162, 194, 208, 210, 218, 224, 226, 264, 271, 281, 286, 408, 409, 521, 521, 523, 528, 537, 546], "highest_longitudinal_frequency_at_gamma_cm-1": 571, "frequencies_at_zone_boundary_cm-1": {"q = (1/2, 0, 0)": [-24, 21, 59, 62, 62, 67, 70, 74, 74, 76, 78, 93, 96, 113, 119, 121, 139, 141, 148, 153, 157, 163, 163, 170, 197, 207, 216, 218, 224, 229, 264, 273, 278, 289, 408, 410, 521, 523, 527, 530, 548, 559], "q = (1/2, 0, 1/2)": [-21, 26, 28, 42, 54, 64, 70, 73, 74, 84, 88, 96, 100, 101, 119, 119, 140, 146, 151, 154, 158, 160, 161, 170, 202, 202, 212, 218, 225, 227, 270, 271, 283, 286, 406, 409, 522, 522, 522, 533, 551, 556], "q = (0, 0, 1/2)": [-15, 42, 46, 48, 52, 52, 70, 76, 78, 79, 87, 95, 99, 106, 124, 124, 133, 138, 158, 160, 160, 162, 167, 170, 201, 203, 213, 217, 224, 227, 267, 271, 283, 284, 409, 409, 520, 522, 527, 530, 539, 566], "q = (0, 1/2, 0)": [39, 39, 56, 56, 60, 60, 68, 68, 80, 80, 100, 100, 103, 103, 125, 125, 140, 140, 146, 146, 159, 159, 195, 195, 207, 207, 212, 212, 241, 241, 264, 264, 273, 273, 404, 404, 520, 520, 530, 530, 546, 546], "q = (0, 1/2, 1/2)": [43, 43, 60, 60, 65, 65, 70, 70, 87, 87, 96, 96, 104, 104, 124, 124, 136, 136, 148, 148, 158, 158, 193, 193, 211, 211, 214, 214, 238, 238, 263, 263, 271, 271, 404, 404, 519, 519, 527, 527, 552, 552], "q = (1/2, 1/2, 0)": [45, 45, 57, 57, 66, 66, 69, 69, 83, 83, 97, 97, 102, 102, 122, 122, 140, 140, 146, 146, 161, 161, 194, 194, 207, 207, 214, 214, 237, 237, 266, 266, 271, 271, 404, 404, 527, 527, 537, 537, 538, 538], "q = (1/2, 1/2, 1/2)": [52, 52, 53, 53, 63, 63, 73, 73, 78, 78, 93, 93, 100, 100, 122, 122, 144, 144, 146, 146, 160, 160, 194, 194, 205, 205, 215, 215, 236, 236, 266, 266, 273, 273, 403, 403, 528, 528, 534, 534, 539, 539]}, "dispersion_cm-1": {"(ζ, 0, 0)": {"ζ = 0": [-20, 0, 0, 0, 45, 58, 67, 74, 79, 79, 82, 94, 112, 114, 122, 122, 146, 147, 151, 160, 160, 161, 162, 173, 194, 208, 210, 220, 224, 226, 264, 271, 281, 294, 409, 410, 521, 521, 523, 531, 537, 567], "ζ = 1/4*": [-23, 15, 39, 44, 51, 61, 70, 73, 75, 80, 81, 92, 105, 114, 121, 122, 141, 145, 153, 157, 158, 159, 163, 171, 195, 208, 214, 219, 224, 227, 264, 272, 279, 292, 409, 410, 521, 522, 525, 531, 542, 564], "ζ = 11/24*": [-24, 20, 58, 61, 61, 67, 69, 73, 74, 76, 79, 93, 97, 113, 119, 121, 139, 141, 149, 153, 157, 163, 163, 170, 197, 207, 216, 218, 224, 229, 264, 273, 278, 289, 408, 410, 521, 523, 527, 530, 548, 560], "ζ = 1/2": [-24, 21, 59, 62, 62, 67, 70, 74, 74, 76, 78, 93, 96, 113, 119, 121, 139, 141, 148, 153, 157, 163, 163, 170, 197, 207, 216, 218, 224, 229, 264, 273, 278, 289, 408, 410, 521, 523, 527, 530, 548, 559]}, "(0, ζ, 0)": {"ζ = 0": [0, 0, 0, 45, 46, 58, 72, 79, 79, 81, 82, 94, 112, 113, 122, 126, 135, 146, 147, 151, 160, 161, 162, 173, 194, 208, 210, 218, 226, 237, 264, 271, 281, 286, 408, 409, 521, 523, 528, 537, 543, 546], "ζ = 1/4*": [18, 30, 42, 50, 57, 62, 71, 71, 76, 82, 89, 94, 109, 115, 122, 127, 136, 144, 147, 148, 159, 161, 176, 184, 201, 209, 209, 214, 234, 240, 263, 268, 278, 280, 406, 407, 521, 522, 528, 534, 545, 546], "ζ = 1/2": [39, 39, 56, 56, 60, 60, 68, 68, 80, 80, 100, 100, 103, 103, 125, 125, 140, 140, 146, 146, 159, 159, 195, 195, 207, 207, 212, 212, 241, 241, 264, 264, 273, 273, 404, 404, 520, 520, 530, 530, 546, 546]}, "(0, 0, ζ)": {"ζ = 0": [-20, 0, 0, 0, 45, 58, 67, 73, 79, 79, 82, 94, 112, 116, 122, 122, 135, 146, 151, 159, 160, 161, 162, 188, 194, 208, 210, 219, 224, 226, 267, 271, 281, 289, 408, 409, 521, 521, 523, 534, 537, 568], "ζ = 1/4*": [-18, 24, 26, 45, 47, 61, 62, 70, 78, 79, 85, 94, 109, 110, 123, 123, 134, 142, 154, 159, 160, 162, 164, 181, 197, 206, 211, 218, 224, 227, 267, 271, 282, 287, 408, 410, 520, 522, 524, 532, 538, 567], "ζ = 1/2": [-15, 42, 46, 48, 52, 52, 70, 76, 78, 79, 87, 95, 99, 106, 124, 124, 133, 138, 158, 160, 160, 162, 167, 170, 201, 203, 213, 217, 224, 227, 267, 271, 283, 284, 409, 409, 520, 522, 527, 530, 539, 566]}}, "density_of_states": {"bin_width_cm-1": 40, "percent_of_modes": [4, 18, 12, 16, 8, 14, 8, 2, 0, 0, 5, 0, 0, 13, 0], "percent_imaginary": 0.4}, "mean_frequency_cm-1": null, "zero_point_energy_meV_per_atom": null, "vibrational_entropy_J_per_K_mol_atoms": null, "isochoric_heat_capacity_J_per_K_mol_atoms": null}, "ground_state": {"method": "r²SCAN+rVV10", "program": "our DFT code", "energy_above_hull_meV_per_atom": 0, "magnetic_order": "ferromagnetic", "kind_of_order_is_decided_in_this_method": false}, "notes_on_the_results": {"notes": ["There are imaginary modes at 4 of the 8 wavevectors that were calculated. The lowest calculated mode is 24i cm⁻¹ at q = (1/2, 0, 0). It has 59% of its kinetic energy on S and 31% on Eu, and moves the atoms mostly along b. S moves furthest. So the crystal would probably distort at 0 K, unless zero-point motion prevents it. Heat can make such a structure stable, which harmonic phonons can't show.", "The sums over the modes don't count as values, since they need every mode to be real. With every imaginary mode, which is 0.4% of all, taken as a real one of the same size, the sums over the zone give a mean frequency of 212 cm⁻¹, a zero-point energy of 39.4 meV per atom, and at 298 K an entropy of 33.1 and a heat capacity of 22.2 J/(K·mol of atoms). The lowest gap in the spectrum runs from 127 to 133 cm⁻¹.", "The forces are those of its calculated ferromagnetic order at 0 K.", "The remaining notes are on the crystal's structure and ground state.", "The magnetic order is undecided, since the lowest states are too close to rank with confidence.", "The gap depends on the order: in r²SCAN+rVV10 and on the same k-points, another state, with opposed spins and no net moment, has a gap that is 0.08 eV wider."]}, "run_times": {"this_property": ["Our DFT code, r²SCAN+rVV10 single point, 110 runs (spin-polarised): from 45 s (14 atoms, 192 k-points) to 5.8 min (28 atoms, 96 k-points) on 16 vCPUs, summing to 4.9 h.", "Our DFT code, PBEsol+U single point (14 atoms, 24 k-points, spin-polarised): 21 s on 4 vCPUs (Intel Xeon).", "Our DFT code, PBEsol+U single point (14 atoms, 120 k-points, spin-polarised): 25 s on 16 vCPUs (Intel Xeon).", "Our DFT code, PBEsol+U relaxation (14 atoms, 24 k-points, spin-polarised, 6 steps): 13 s on 16 vCPUs (Intel Xeon).", "Our DFT code, PBEsol+U single point with band energies, 2 runs (14 atoms, 120 k-points, spin-polarised): 26 s (bands at 17 k-points) and 41 s (bands at 76 k-points) on 16 vCPUs (Intel Xeon).", "Our DFT code, PBEsol+U DFPT permittivity and Born charges with their ground state (14 atoms, 48 k-points, further k-points of its own for the field's response, spin-polarised): 55 s on 16 vCPUs (Intel Xeon).", "phonopy, phonon spectrum and thermal properties from given force constants (14 atoms): 7 s on 4 vCPUs (Intel Xeon).", "phonopy, phonon density of states from given force constants (14 atoms): 3 s on 4 vCPUs (Intel Xeon).", "phonopy, phonon dispersion from given force constants (14 atoms): 2 s on 4 vCPUs (Intel Xeon).", "Together these used 80 vCPU-hours."]}}